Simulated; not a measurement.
{"series": "Ions by the loss of H from MH3(OiPr), in the gas", "what_changes": "the central atom, M", "about": "These values are gathered from the members' own records, and the series may have further members that aren't given here. A pair of members is compared in the methods that have both. The methods disagree on it if two put it in opposite orders, each by more than any stated margin, and it's otherwise too close to tell if one is within that margin. Signs are counted likewise. A percentage is null where the mean size is within the margin. Agreement between methods doesn't show that they're right.", "quantities": [{"quantity": "the threshold at 0 K of dissociative attachment, with the electron on what is lost, in eV", "methods_and_checks": ["A threshold is the least energy that an electron has to bring for the parts at rest, with no barrier or resonance calculated, and a negative one means that the step gives out energy. Single points in PySCF, in a triple-zeta basis with diffuse functions (quadruple zeta for CCSD(T)), on ωB97X-D3(BJ) structures, with a shared spin–orbit shift and, unless the value is vertical, zero-point energy. A member may never have been made. Each ion has the lowest form that any start reached. Other isomers weren't searched for, and may lie lower. Thresholds of attachment aren't checked against measurements."], "members": [{"member": "e⁻ + SiH3(OiPr) → SiH2(OiPr) + H⁻", "ωB97M-V": 3.17, "PBE0-D3(BJ)": 3.11, "r²SCAN-D4": 3.02, "B2GP-PLYP-D3(BJ)": 3.32, "CCSD(T)": 3.2}, {"member": "e⁻ + GeH3(OiPr) → GeH2(OiPr) + H⁻", "ωB97M-V": 2.69, "PBE0-D3(BJ)": 2.76, "r²SCAN-D4": 2.66, "B2GP-PLYP-D3(BJ)": 2.92, "CCSD(T)": 2.81}, {"member": "e⁻ + SnH3(OiPr) → SnH2(OiPr) + H⁻", "ωB97M-V": 2.35, "PBE0-D3(BJ)": 2.4, "r²SCAN-D4": 2.29, "B2GP-PLYP-D3(BJ)": 2.53, "CCSD(T)": 2.43}], "agreement": {"margin": 0.05, "all methods": {"on_each_member's_sign": {"agree": 3, "disagree": 0}, "on_each_pair's_order": {"agree": 3, "disagree": 0}}, "PBE0-D3(BJ) against ωB97M-V": {"on_each_member's_sign": {"agree": 3, "disagree": 0}, "on_each_pair's_order": {"agree": 3, "disagree": 0}, "mean_difference": 0.02, "mean_absolute_difference_as_percent_of_the_mean_size": 2.2, "mean_absolute_difference_in_changes_between_members_as_percent_of_their_mean_size": 15.9}, "r²SCAN-D4 against ωB97M-V": {"on_each_member's_sign": {"agree": 3, "disagree": 0}, "on_each_pair's_order": {"agree": 3, "disagree": 0}, "mean_difference": -0.08, "mean_absolute_difference_as_percent_of_the_mean_size": 2.9, "mean_absolute_difference_in_changes_between_members_as_percent_of_their_mean_size": 14.6}, "B2GP-PLYP-D3(BJ) against ωB97M-V": {"on_each_member's_sign": {"agree": 3, "disagree": 0}, "on_each_pair's_order": {"agree": 3, "disagree": 0}, "mean_difference": 0.187, "mean_absolute_difference_as_percent_of_the_mean_size": 6.8, "mean_absolute_difference_in_changes_between_members_as_percent_of_their_mean_size": 9.8}, "CCSD(T) against ωB97M-V": {"on_each_member's_sign": {"agree": 3, "disagree": 0}, "on_each_pair's_order": {"agree": 3, "disagree": 0}, "mean_difference": 0.0767, "mean_absolute_difference_as_percent_of_the_mean_size": 2.8, "mean_absolute_difference_in_changes_between_members_as_percent_of_their_mean_size": 11.0}}}, {"quantity": "the threshold at 0 K of dissociative ionisation, in eV", "methods_and_checks": ["A threshold is the least energy that an electron has to bring for the parts at rest, with no barrier or resonance calculated, and a negative one means that the step gives out energy. Single points in PySCF, in a triple-zeta basis with diffuse functions (quadruple zeta for CCSD(T)), on ωB97X-D3(BJ) structures, with a shared spin–orbit shift and, unless the value is vertical, zero-point energy. A member may never have been made. Each ion has the lowest form that any start reached. Other isomers weren't searched for, and may lie lower. The check that follows covers only the members that are marked as within it. On 16 measured thresholds of dissociative ionisation (of halomethanes, three hydrides and three carbonyls), ωB97M-V is off by a mean of 0.25 eV (2.1%), which passes the limit of 3% that was set beforehand, as do its trends."], "members": [{"member": "e⁻ + SiH3(OiPr) → SiH2(OiPr)⁺ + H + 2 e⁻", "ωB97M-V": 10.6, "PBE0-D3(BJ)": 10.57, "r²SCAN-D4": 10.63, "B2GP-PLYP-D3(BJ)": 10.53, "CCSD(T)": 10.7}, {"member": "e⁻ + GeH3(OiPr) → GeH2(OiPr)⁺ + H + 2 e⁻", "ωB97M-V": 10.52, "PBE0-D3(BJ)": 10.45, "r²SCAN-D4": 10.51, "B2GP-PLYP-D3(BJ)": 10.43, "CCSD(T)": 10.58}, {"member": "e⁻ + SnH3(OiPr) → SnH2(OiPr)⁺ + H + 2 e⁻", "ωB97M-V": 10.24, "PBE0-D3(BJ)": 10.13, "r²SCAN-D4": 10.19, "B2GP-PLYP-D3(BJ)": 10.12, "CCSD(T)": 10.27}], "agreement": {"margin": 0.05, "all methods": {"on_each_member's_sign": {"agree": 3, "disagree": 0}, "on_each_pair's_order": {"agree": 3, "disagree": 0}}, "PBE0-D3(BJ) against ωB97M-V": {"on_each_member's_sign": {"agree": 3, "disagree": 0}, "on_each_pair's_order": {"agree": 3, "disagree": 0}, "mean_difference": -0.07, "mean_absolute_difference_as_percent_of_the_mean_size": 0.7, "mean_absolute_difference_in_changes_between_members_as_percent_of_their_mean_size": 22.2}, "r²SCAN-D4 against ωB97M-V": {"on_each_member's_sign": {"agree": 3, "disagree": 0}, "on_each_pair's_order": {"agree": 3, "disagree": 0}, "mean_difference": -0.01, "mean_absolute_difference_as_percent_of_the_mean_size": 0.3, "mean_absolute_difference_in_changes_between_members_as_percent_of_their_mean_size": 22.2}, "B2GP-PLYP-D3(BJ) against ωB97M-V": {"on_each_member's_sign": {"agree": 3, "disagree": 0}, "on_each_pair's_order": {"agree": 3, "disagree": 0}, "mean_difference": -0.0933, "mean_absolute_difference_as_percent_of_the_mean_size": 0.9, "mean_absolute_difference_in_changes_between_members_as_percent_of_their_mean_size": 13.9}, "CCSD(T) against ωB97M-V": {"on_each_member's_sign": {"agree": 3, "disagree": 0}, "on_each_pair's_order": {"agree": 3, "disagree": 0}, "mean_difference": 0.0633, "mean_absolute_difference_as_percent_of_the_mean_size": 0.6, "mean_absolute_difference_in_changes_between_members_as_percent_of_their_mean_size": 19.4}}}, {"quantity": "the threshold at 0 K of dissociative attachment, with the electron on what remains, in eV", "methods_and_checks": ["A threshold is the least energy that an electron has to bring for the parts at rest, with no barrier or resonance calculated, and a negative one means that the step gives out energy. Single points in PySCF, in a triple-zeta basis with diffuse functions (quadruple zeta for CCSD(T)), on ωB97X-D3(BJ) structures, with a shared spin–orbit shift and, unless the value is vertical, zero-point energy. A member may never have been made. Each ion has the lowest form that any start reached. Other isomers weren't searched for, and may lie lower. Thresholds of attachment aren't checked against measurements."], "members": [{"member": "e⁻ + SiH3(OiPr) → SiH2(OiPr)⁻ + H", "ωB97M-V": 2.55, "PBE0-D3(BJ)": 2.5, "r²SCAN-D4": 2.56, "B2GP-PLYP-D3(BJ)": 2.66, "CCSD(T)": 2.61}, {"member": "e⁻ + GeH3(OiPr) → GeH2(OiPr)⁻ + H", "ωB97M-V": 1.59, "PBE0-D3(BJ)": 1.58, "r²SCAN-D4": 1.59, "B2GP-PLYP-D3(BJ)": 1.67, "CCSD(T)": 1.68}, {"member": "e⁻ + SnH3(OiPr) → SnH2(OiPr)⁻ + H", "ωB97M-V": 0.91, "PBE0-D3(BJ)": 0.86, "r²SCAN-D4": 0.85, "B2GP-PLYP-D3(BJ)": 0.87, "CCSD(T)": 0.9}], "agreement": {"margin": 0.05, "all methods": {"on_each_member's_sign": {"agree": 3, "disagree": 0}, "on_each_pair's_order": {"agree": 3, "disagree": 0}}, "PBE0-D3(BJ) against ωB97M-V": {"on_each_member's_sign": {"agree": 3, "disagree": 0}, "on_each_pair's_order": {"agree": 3, "disagree": 0}, "mean_difference": -0.0367, "mean_absolute_difference_as_percent_of_the_mean_size": 2.2, "mean_absolute_difference_in_changes_between_members_as_percent_of_their_mean_size": 2.4}, "r²SCAN-D4 against ωB97M-V": {"on_each_member's_sign": {"agree": 3, "disagree": 0}, "on_each_pair's_order": {"agree": 3, "disagree": 0}, "mean_difference": -0.0167, "mean_absolute_difference_as_percent_of_the_mean_size": 1.4, "mean_absolute_difference_in_changes_between_members_as_percent_of_their_mean_size": 4.3}, "B2GP-PLYP-D3(BJ) against ωB97M-V": {"on_each_member's_sign": {"agree": 3, "disagree": 0}, "on_each_pair's_order": {"agree": 3, "disagree": 0}, "mean_difference": 0.05, "mean_absolute_difference_as_percent_of_the_mean_size": 4.6, "mean_absolute_difference_in_changes_between_members_as_percent_of_their_mean_size": 9.1}, "CCSD(T) against ωB97M-V": {"on_each_member's_sign": {"agree": 3, "disagree": 0}, "on_each_pair's_order": {"agree": 3, "disagree": 0}, "mean_difference": 0.0467, "mean_absolute_difference_as_percent_of_the_mean_size": 3.2, "mean_absolute_difference_in_changes_between_members_as_percent_of_their_mean_size": 6.1}}}]}